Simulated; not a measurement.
{"formula": "AgAuF5", "space_group": "C2/c", "property": "magnetic ground state among collinear orders", "method": {"name": "r²SCAN+rVV10", "program": "dft", "known_error": "On insulators without a U in our tests, it told rightly whether a magnet has a net moment or is an antiferromagnet in 124 of 135, missed measured ordered moments by 0.4 μB on average, and gave an order to 9 of 22 that really have none. Its competing phases and elements may have used any of our builds. Put on one zero, their energies agreed within 0.13 meV per atom in nine of ten, but about one magnetic run in fifty ended in another state."}, "notes": ["The moments are spins alone, and a site's is that within a sphere whose radius is about 0.4 of its atom's shortest bond.", "A label such as F2 counts that element's sites, in the structure's order.", "The values with spin–orbit coupling rest on a further run, with no atom moved and the spins started along c. All the others leave it out.", "Without a U, the gap in r²SCAN+rVV10 of a compound with moments on an open d shell can be several times too narrow."], "caution": "Some of these results are doubtful; see the notes after them.", "structure": {"cell": {"a": 6.434, "b": 7.357, "c": 7.851, "beta": 90.61}, "sites": [["Ag", "4a", 0, 0, 0], ["Au", "4e", 0, 0.4303, 0.25], ["F", "4e", 0, 0.9179, 0.25], ["F", "8f", 0.1362, 0.2423, 0.3814], ["F", "8f", 0.1432, 0.395, 0.8935]], "relaxed_in": "r²SCAN+rVV10", "starting_structure": "a calculated one from the Alexandria database"}, "values": {"magnetic_order": "antiferromagnetic", "kind_of_order_is_decided_in_this_method": true, "net_moment_μB_per_formula_unit": 0.0, "site_moments_μB": {"Ag": [0.44, -0.44], "F2": [0.05, -0.05]}, "with_spin_orbit": {"sizes_of_spin_moments_μB": {"Ag": 0.43}}, "without_it_on_the_same_k_points": {"sizes_of_spin_moments_μB": {"Ag": 0.44}}, "list_of_orders": [{"order": "the ground state's order (spins opposed in all of the Ag–Ag pairs at 3.93 Å and all at 4.89 Å)", "energy_meV_per_magnetic_atom": -70}, {"order": "spins opposed in all of the Ag–Ag pairs at 3.93 Å and half at 4.89 Å", "energy_meV_per_magnetic_atom": -70}, {"order": "spins opposed in all of the Ag–Ag pairs at 3.93 Å and none at 4.89 Å", "energy_meV_per_magnetic_atom": -70}, {"order": "no moments", "energy_meV_per_magnetic_atom": 0}]}, "ground_state": {"method": "r²SCAN+rVV10", "program": "dft", "energy_above_hull_meV_per_atom": 37}, "notes_on_the_results": {"notes": ["By their coarse meshes of k-points, the list's energies can be several meV off.", "Another structure of this formula, one built by analogy with a form of CuAuF₅, in space group P-1, lies 30 meV per atom below the crystal.", "Spins are opposed in all of the Ag–Ag pairs at 3.93 Å and in all at 4.89 Å. The spins form alternating (011) layers, 2.7 Å apart. The pairs that F bridges at over 140° are Ag–F–Ag at 3.93 Å (146°), all opposed.", "This is the lowest state found from 21 collinear starts. The list's distances and energies, per Ag, are from rougher runs with fewer k-points, on one structure close to the final one. With the two compared states relaxed and with the full k-points, this state lies 69 meV per Ag below parallel spins. In the list, the state at 0 is a metal."]}}